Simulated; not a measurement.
{"formula": "La6MnSn2S14", "space_group": "P3", "property": "lattice thermal conductivity", "of": {"temperature_K": 300}, "method": {"name": "the phonons' Boltzmann equation with three-phonon, four-phonon and isotope scattering but none by spins, and wave-like tunnelling between branches, on forces from r²SCAN", "program": "The DFT code, phono3py 4.13 and FourPhonon 1.3, with our own scripts for the force constants", "known_error": "In our test of r²SCAN near 300 K on 44 crystals that are bonded in three dimensions, it lay typically 13% above single crystals' measured values and 50% above polycrystals', and one in ten was off by a factor of 2. None of those was a metal or a magnet, or held hydrogen."}, "notes": ["The crystal is taken as perfectly ordered, and any mixing of its elements on one kind of site, as in a solid solution, would usually lower the conductivity, and greatly if their masses differ widely.", "The conductivity is a mean over directions, for the perfect lattice as it is at 0 K, whether or not that survives to this temperature.", "The force constants were fitted to the forces in 92 randomly displaced supercells, with Born charges found by perturbation theory with PBEsol+U, on the crystal as relaxed in that, with a U of 3.9 eV on Mn.", "The forces are those of the ferromagnetic state that was calculated, at 0 K. Heat that the spins carry is left out, and so is their scattering of phonons. That scattering would lower the lattice's part, above all where the spins are disordered. In our test at 300 K, MnF₂, MnO and MnTe, and NiO and Fe₂O₃ with a U, came out at 0.7 to 1.4 times their measured conductivities, but Cr₂O₃ at 3.4 times.", "The strongest bonds set the cubic forces' share, which says little of a loosely held atom.", "The carriers' medians are weighted by the heat that each mode carries, and that of the free path needn't be the product of the other two. These medians follow whichever modes still carry the heat, so more scattering can raise them.", "Branches are counted from the lowest at each wavevector.", "The phonons' mesh has 275 wavevectors, and a listed mode's share of the heat is that of all its equivalent wavevectors together. The modes nearest Γ also stand for the longer waves that the mesh misses, so their shares, and those of the lowest frequencies, depend on the mesh.", "Tunnelling between branches is in the conductivity, and is left out of the shares of the heat and of the medians.", "An element's sites are numbered in the order in which the structure lists them.", "The heat capacity and the diffusivity too are the vibrations' alone.", "Wavevectors q are in the reciprocal axes of the conventional cell.", "The values leave out spin–orbit coupling.", "The remaining notes are on the crystal's structure and ground state.", "r²SCAN can choose the wrong magnetic order, or give one to a crystal that really has none."], "caution": "The crystal's structure or ground state is in some doubt; see the notes after the results.", "values": {"conductivity_W_per_m_K": 1.3, "conductivity_by_axis_W_per_m_K": {"a": 1.3, "b": 1.3, "c": 1.5}, "isotopically_pure_conductivity_W_per_m_K": 1.3, "conductivity_in_100_nm_grains_W_per_m_K": 0.95, "conductivity_by_axis_within_one_100_nm_grain_W_per_m_K": {"a": 0.9, "b": 0.9, "c": 1.1}, "frequency_below_which_heat_is_carried_in_100_nm_grains_cm-1": {"50%": 37, "90%": 83}, "percent_of_heat_by_the_lowest_three_branches_in_100_nm_grains": 79, "lattice_thermal_diffusivity_mm2_per_s": 0.86, "isochoric_heat_capacity_MJ_per_m3_K": 1.57, "heat_carriers": {"median_free_path_nm": 48, "median_speed_km_per_s": 2.5, "median_lifetime_ps": 14, "percent_of_heat_capacity_that_carries_half_the_heat": 0.32}, "frequency_below_which_heat_is_carried_cm-1": {"50%": 33, "90%": 62}, "percent_of_heat_by_frequency_cm-1": {"0 to 20": 18, "20 to 40": 47, "40 to 60": 24, "60 to 80": 4, "80 to 100": 2, "100 to 120": 1, "over 120": 4}, "percent_of_heat_by_branch": {"1": 27, "2": 33, "3": 26, "4": 3, "5": 1, "6": 1, "7 to 69": 9}, "modes_that_carry_the_most_heat": [{"branch": 3, "at": "q = (1/5, 0, 0)", "equivalent_wavevectors": 6, "frequency_cm-1": 33, "speed_km_per_s": 3.9, "lifetime_ps": 19, "percent_of_heat": 8.3}, {"branch": 1, "at": "q = (1/5, 0, 0)", "equivalent_wavevectors": 6, "frequency_cm-1": 19, "speed_km_per_s": 2.5, "lifetime_ps": 40, "percent_of_heat": 6.9}, {"branch": 2, "at": "q = (1/5, 0, 0)", "equivalent_wavevectors": 6, "frequency_cm-1": 20, "speed_km_per_s": 2.7, "lifetime_ps": 31, "percent_of_heat": 6.4}, {"branch": 3, "at": "q = (0, 1/5, 1/11)", "equivalent_wavevectors": 6, "frequency_cm-1": 42, "speed_km_per_s": 4.0, "lifetime_ps": 14, "percent_of_heat": 5.1}, {"branch": 2, "at": "q = (1/5, 0, 1/11)", "equivalent_wavevectors": 6, "frequency_cm-1": 24, "speed_km_per_s": 2.6, "lifetime_ps": 31, "percent_of_heat": 4.7}, {"branch": 3, "at": "q = (1/5, 0, 1/11)", "equivalent_wavevectors": 6, "frequency_cm-1": 41, "speed_km_per_s": 4.0, "lifetime_ps": 12, "percent_of_heat": 4.6}, {"branch": 3, "at": "q = (0, 0, 1/11)", "equivalent_wavevectors": 2, "frequency_cm-1": 21, "speed_km_per_s": 4.1, "lifetime_ps": 34, "percent_of_heat": 3.5}, {"branch": 1, "at": "q = (0, 0, 1/11)", "equivalent_wavevectors": 2, "frequency_cm-1": 14, "speed_km_per_s": 2.8, "lifetime_ps": 65, "percent_of_heat": 3.1}], "heat_capacity_weighted_anharmonic_linewidth_percent_of_frequency": 3.0, "cubic_forces_at_classical_thermal_displacements_percent_of_harmonic": 18, "four_phonon_percent_of_heat_carrying_phonons_scattering": 6, "tunnelling_percent_of_conductivity": 16}, "structure": {"cell": {"a": 10.364, "c": 6.05}, "sites": [["La", "3d", 0.1338, 0.3559, 0], ["La", "3d", 0.3573, 0.2248, 0.4958], ["Mn", "1a", 0, 0, 0.7218], ["Sn", "1b", "1/3", "2/3", 0.578], ["Sn", "1c", "2/3", "1/3", 0.0703], ["S", "1b", "1/3", "2/3", 0.189], ["S", "1c", "2/3", "1/3", 0.6821], ["S", "3d", 0.0921, 0.2451, 0.4837], ["S", "3d", 0.092, 0.5755, 0.7423], ["S", "3d", 0.2443, 0.15, 0.9537], ["S", "3d", 0.5145, 0.0924, 0.236]], "relaxed_in": "r²SCAN", "starting_structure": "a guess, made by putting other elements into another crystal's structure, and relaxing or resizing it with learned potentials"}, "ground_state": {"method": "r²SCAN", "program": "dft", "energy_above_hull_meV_per_atom": 0, "magnetic_order": "ferromagnetic", "kind_of_order_is_decided_in_this_method": false}, "notes_on_the_results": {"notes": ["The conductivity would be 5% higher without four-phonon scattering, and unchanged in the relaxation-time approximation.", "Our own correction for the longest sound waves, which phono3py's mesh samples poorly, gives 17% of the conductivity.", "The grains' walls are taken to scatter every phonon. The conductivity in grains includes 0.22 W/(m K) of tunnelling, which was calculated again with the walls' scattering added to the modes' widths. The values by axis within one grain include tunnelling.", "Tunnelling isn't calculated again for the mean values without four-phonon scattering and with one isotope of each element, but is held at 0.22 W/(m K).", "By the fitted force constants, the lowest optical mode at Γ is 48 cm⁻¹, moving the atoms mostly perpendicular to c, with 81% of its kinetic energy on La (41% on La1 and 41% on La2) and 17% on S; and the lowest mode of the waves that double the cell, at M, is 38 cm⁻¹, moving the atoms mostly perpendicular to c, with 63% of its kinetic energy on La (33% on La2 and 30% on La1), 20% on S and 17% on Sn. Under 40 cm⁻¹ the fit can be off by tens of cm⁻¹, and can hide a weak instability. A mode can be low because its atoms are heavy, so these shares needn't show which atom is held most loosely.", "A separate calculation of its harmonic spectrum, by frozen waves, found no imaginary mode at its own wavevectors.", "The remaining notes are on the crystal's structure and ground state.", "The magnetic order is undecided, since the lowest states are too close to rank with confidence.", "The gap depends on the order: in r²SCAN and on the same k-points, another state, with opposed spins and no net moment, has a gap that is 0.14 eV wider.", "Without a U, the gap in r²SCAN of a compound with moments on an open d shell can be several times too narrow."]}, "run_times": {"this_property": ["Drawing of randomly displaced supercells: 3 s on 4 vCPUs (AMD EPYC).", "r²SCAN single point, 96 runs (spin-polarised): from 18 s (69 atoms, 3 k-points) to 3.1 min (115 atoms, 12 k-points) on 16 vCPUs, summing to 81 min.", "PBEsol+U single point (23 atoms, 24 k-points, spin-polarised): 19 s on 4 vCPUs (AMD EPYC).", "PBEsol+U single point (23 atoms, 112 k-points, spin-polarised): 27 s on 16 vCPUs (AMD EPYC).", "PBEsol+U relaxation (23 atoms, 24 k-points, spin-polarised, 6 steps): 19 s on 16 vCPUs (AMD EPYC).", "PBEsol+U single point with band energies, 5 runs (23 atoms, 112 k-points, spin-polarised): from 28 s (bands at 10 k-points) to 47 s (bands at 33 k-points) on 16 vCPUs (AMD EPYC), summing to 3.4 min.", "PBEsol+U DFPT permittivity and Born charges with their ground state (23 atoms, 36 k-points, further k-points of its own for the field's response, spin-polarised): 2.3 min on 16 vCPUs (AMD EPYC).", "phono3py and FourPhonon, phonon Boltzmann transport with three-phonon scattering and randomly sampled four-phonon processes, after a fit of force constants to given forces (23 atoms, 275 three-phonon q-points): 13 min on 16 vCPUs (AMD EPYC).", "Together these used 27 vCPU-hours."]}}